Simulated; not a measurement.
{"formula": "C8H26O4Pt2", "space_group": "P-1", "property": "spin–orbit splittings at the band edges", "method": {"name": "r²SCAN with spin–orbit coupling", "program": "dft", "known_error": "In our tests on 11 semiconductors with no atom heavier than tellurium, r²SCAN's split-off energies were typically 5% under the measured ones (in Carrier and Wei, arXiv:cond-mat/0403409), while its gaps are usually too narrow, and its spin splittings have had only one test against measurement (Sakano et al., arXiv:1205.3005)."}, "notes": ["The bands, and so the gap, were made self-consistent with spin–orbit coupling, with no atom moved.", "The crystal has an inversion, which with time reversal keeps every level twofold, so no band's spins are split.", "Coordinates of k are in the reciprocal axes of the conventional cell.", "The remaining notes are on the crystal's structure and ground state.", "In a crystal of molecules, the gap in r²SCAN+rVV10 was typically 35 to 45% narrower than by G₀W₀ in our tests."], "values": {"r²SCAN_gap_without_the_coupling_eV": 3.43, "r²SCAN_gap_with_the_coupling_eV": 3.37, "valence_top_at": "zone-boundary point k = (0.5, 0, 0.5)", "conduction_bottom_at": "near k = (0.5, 0.04, 0.13)", "valence_spin_splitting_meV": 0, "valence_spin_splitting_coefficient_α_eV_Å": 0, "conduction_spin_splitting_meV": 0, "conduction_spin_splitting_coefficient_α_eV_Å": 0}, "structure": {"cell": {"a": 8.752, "b": 9.046, "c": 9.615, "alpha": 72.05, "beta": 63.39, "gamma": 81.18}, "sites": [["Pt", "2i", 0.0336, 0.0503, 0.1358], ["Pt", "2i", 0.2287, 0.2414, 0.7503], ["H", "2i", 0.0418, 0.2058, 0.516], ["H", "2i", 0.0395, 0.6759, 0.005], ["H", "2i", -0.0295, 0.3736, 0.588], ["H", "2i", 0.0784, 0.9482, 0.5636], ["H", "2i", 0.1001, 0.76, 0.6846], ["H", "2i", 0.0908, 0.5095, 0.7027], ["H", "2i", 0.1762, 0.7741, 0.3514], ["H", "2i", 0.1769, 0.3941, 0.2582], ["H", "2i", 0.1523, 0.4229, 0.0211], ["H", "2i", 0.2141, 0.0509, 0.2927], ["H", "2i", 0.246, 0.4852, 0.5112], ["H", "2i", 0.2475, 0.9082, 0.6246], ["H", "2i", 0.2969, 0.1844, 0.0967], ["H", "2i", 0.3378, 0.8186, 0.8018], ["H", "2i", 0.2848, 0.5734, 0.1647], ["H", "2i", 0.3354, -0.0189, 0.1192], ["H", "2i", 0.3041, 0.1758, 0.4807], ["H", "2i", 0.3116, 0.5357, 0.6407], ["H", "2i", 0.3851, 0.4074, 0.0967], ["H", "2i", 0.2933, 0.7984, 0.0055], ["H", "2i", 0.4145, 0.3754, 0.8242], ["H", "2i", 0.4415, 0.9395, 0.8466], ["H", "2i", 0.4641, 0.2973, 0.45], ["H", "2i", 0.4617, 0.0975, 0.5546], ["H", "2i", 0.4786, 0.1771, 0.8331], ["H", "2i", 0.4535, 0.6796, 0.3565], ["C", "2i", 0.0448, 0.7519, 0.3793], ["C", "2i", 0.1146, 0.8843, 0.6609], ["C", "2i", 0.243, 0.0697, 0.1657], ["C", "2i", 0.2205, 0.4685, 0.6371], ["C", "2i", 0.2625, 0.4692, 0.1427], ["C", "2i", 0.3217, 0.882, 0.8878], ["C", "2i", 0.3812, 0.1995, 0.5345], ["C", "2i", 0.4413, 0.2841, 0.7632], ["O", "2i", -0.0093, 0.18, 0.7567], ["O", "2i", 0.068, 0.2731, 0.9952], ["O", "2i", 0.1903, 0.5158, 0.0294], ["O", "2i", 0.1859, 0.9937, 0.9004]], "relaxed_in": "r²SCAN+rVV10", "starting_structure": "a measured one from the Crystallography Open Database"}, "ground_state": {"method": "r²SCAN+rVV10", "program": "dft", "energy_above_hull_meV_per_atom": 181, "magnetic_order": "none"}, "notes_on_the_results": {"notes": ["Without the coupling, neither edge is a threefold level that lies clear of the other bands, so no split-off energy is given.", "The remaining notes are on the crystal's structure and ground state.", "Its volume ends 5% smaller than in the measured structure from which it began. The calculation leaves out thermal and zero-point expansion."]}, "run_times": {"this_property": ["r²SCAN single point, 2 runs (80 atoms): 6 s (18 k-points) and 20 s (64 k-points) on 16 vCPUs (AMD EPYC).", "r²SCAN single point with band energies, 3 runs (80 atoms, 18 k-points): from 11 s (bands at 30 k-points) to 68 s (bands at 96 k-points) on 16 vCPUs, summing to 98 s.", "r²SCAN+SOC single point with band energies (80 atoms, 18 k-points, with a search for the band edges over many further k-points): 20 s on 16 vCPUs (AMD EPYC).", "Together these used 38 vCPU-minutes."]}}